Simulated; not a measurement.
{"formula": "TmSbO4", "space_group": "P2_1/c", "property": "relaxed structure and formation energy", "method": {"name": "r²SCAN", "program": "our DFT code", "known_error": "On compounds of trivalent lanthanides with 4f in the core in our tests, it missed measured volumes by 1.5% and five formation enthalpies by 0.1 eV per atom on average. Its competing phases and elements may have used any of our builds. Put on one zero, their energies agreed within 0.13 meV per atom in nine of ten, but about one magnetic run in fifty ended in another state."}, "notes": ["A learned potential took the relaxation's first steps, and DFT finished it. No distortion of lower symmetry was looked for, except any that an order of spins or orbitals brings, so the crystal may be unstable against one.", "The values with spin–orbit coupling rest on a further run, with no atom moved. All the others leave it out. In our tests on six compounds, our DFT code and VASP differed by 0.01 eV per atom on average in the coupling's effect on the formation energy.", "The hull is built from a list of measured and predicted phases of these elements, in the same method. Most of those were relaxed by a learned potential and then loosely by DFT, which in a few left the potential's cell as it was.", "A label such as O1 counts that element's sites, in the structure's order.", "The relaxed crystal is itself among the listed phases, one from the Materials Project.", "Tm is calculated as trivalent, with its 4f electrons held in the core, so their moment and levels are left out. Its PAW file is pslibrary's, regenerated with an added f projector that was set by agreement with VASP.", "Holding 4f in the core leaves false steps in formation energy from one lanthanide to the next. In our tests against measurement, and relative to La₂O₃, the sesquioxides in plain r²SCAN are bound too weakly by 0.4 eV for each Pr, 0.25 for Nd and 0.1 for Sm, and too strongly by up to 0.1 for Tb to Er and 0.2 for Tm. Gd's and Lu's, with 4f in the valence, are 0.15 and 0.2 too weak on that scale. The steps are smaller in alloys. The energy above the hull mostly cancels these steps. A frozen 4f shell overstates the lanthanides' contraction. In our r²SCAN tests against measured cells, insulators' volumes were typically 2% too large with Pr or Nd and 1 to 2% too small with Dy to Tm, against 0.5% too large with Y, La or Lu. Tm's empty 4f level may really lie below the conduction band, and narrow the gap.", "The gap in r²SCAN is usually too narrow, unless a real 4f level lies inside it.", "Its values with spin–orbit coupling are our DFT code's without it, plus the changes that VASP finds in r²SCAN, since our DFT code can't add it with our PAW files that hold 4f electrons in the core."], "structure": {"cell": {"a": 7.524, "b": 5.272, "c": 7.415, "beta": 98.38}, "sites": [["Tm", "4e", 0.1447, 0.2254, 0.3862], ["Sb", "4e", 0.3363, 0.7314, 0.1913], ["O", "4e", 0.1109, 0.5243, 0.1752], ["O", "4e", 0.1789, 0.0151, 0.1165], ["O", "4e", 0.3289, 0.6133, 0.9372], ["O", "4e", 0.4308, 0.0954, 0.8096]], "relaxed_in": "r²SCAN", "before_relaxation": {"source": "a calculated one from the Materials Project", "space_group": "P2_1/c", "cell": {"a": 7.528, "b": 5.27, "c": 7.413, "beta": 98.45}, "sites": [["Tm", "4e", 0.1442, 0.2259, 0.3863], ["Sb", "4e", 0.336, 0.7314, 0.1918], ["O", "4e", 0.1109, 0.5244, 0.1755], ["O", "4e", 0.1781, 0.0151, 0.1164], ["O", "4e", 0.3284, 0.6133, 0.9374], ["O", "4e", 0.4311, 0.0951, 0.8095]]}}, "values": {"formation_energy_eV_per_atom": -2.676, "energy_above_hull_meV_per_atom": 0, "band_gap_eV": 3.29, "gap_is_direct": false, "least_direct_gap_eV": 3.41, "density_g_per_cm3": 8.1, "volume_Å3_per_atom": 12.12, "magnetic_order_without_4f_moments": "none", "formation_energy_with_spin_orbit_eV_per_atom": -2.664, "band_gap_with_spin_orbit_eV": 3.29, "least_direct_gap_with_spin_orbit_eV": 3.41, "dimensions_of_bonding": 3, "is_polar": false, "nearest_neighbours_Å": {"Sb–O": 1.94, "Tm–O": 2.17}, "neighbours": {"Tm": "8 O (7 at 2.17 to 2.56 and 1 at 2.87 Å)", "Sb": "6 O at 1.94 to 2.02 Å [SbO₆ octahedron, angles 79 to 98°]", "O1": "1 Sb at 2.01 Å and 3 Tm (1 at 2.19, 1 at 2.21 and 1 at 2.56 Å)", "O2": "1 Sb at 1.94 Å and 3 Tm (1 at 2.17, 1 at 2.33 and 1 at 2.87 Å)", "O3": "2 Sb at 1.98 and 2.01 Å (137° apart) and 1 Tm at 2.26 Å", "O4": "2 Sb at 1.98 and 2.02 Å (131° apart) and 1 Tm at 2.49 Å"}, "shortest_distances_of_other_pairs_Å": {"Tm–Sb": 3.4, "Sb–Sb": 3.63, "Tm–Tm": 3.72}, "lowest_mixture_of_other_formulas": [{"formula": "TmSb3O9", "space_group": "Cmcm", "share_of_atoms": 0.542, "formation_energy_eV_per_atom": -1.959, "structure_is_by_analogy": true}, {"formula": "Tm3SbO7", "space_group": "P-1", "share_of_atoms": 0.458, "formation_energy_eV_per_atom": -3.322, "structure_is_by_analogy": true}], "energy_above_that_mixture_meV_per_atom": -92}, "notes_on_the_results": {"notes": ["Through its 8 O, Tm shares edges with 6 Tm and 4 Sb, and corners with 2 Sb. Through its 6 O, Sb shares edges with 4 Tm, and corners with 2 Tm and 4 Sb (Sb–O–Sb 131 to 137°).", "The formation energy is relative to hcp Tm (taken without spin, though weak 5d moments would lower that metal by about 25 meV per atom in r²SCAN with 4f frozen), rhombohedral Sb and O₂ molecules.", "Another structure of this formula, one from the Materials Project in space group P-1, lies 1 meV per atom below the crystal, which counts as a tie, and has nearly the same volume.", "No moments survive from a start with parallel spins.", "The band gap is indirect, from a point near k = (0.28, 0, 0.44) to Γ. The least direct gap lies at Γ. Here k is in the reciprocal axes of the conventional cell.", "In VASP's r²SCAN, the gap with spin–orbit coupling is 3.27 eV, against 3.28 eV without it."]}, "run_times": {"relaxation_and_ground_state": ["The learned potential PET-OMat, first guess at the structure, which DFT may not use (24 atoms): 14 s on 4 vCPUs (AMD EPYC).", "Our DFT code, r²SCAN single point (24 atoms, 32 k-points, spin-polarised): 34 s on 4 vCPUs (Intel Xeon).", "Our DFT code, r²SCAN single point (24 atoms, 128 k-points): 18 s on 16 vCPUs (Intel Xeon).", "Our DFT code, r²SCAN relaxation (24 atoms, 32 k-points, 6 steps): 11 s on 16 vCPUs (Intel Xeon).", "Our DFT code, r²SCAN single point with band energies (24 atoms, 32 k-points, bands at 96 k-points): 19 s on 16 vCPUs (Intel Xeon).", "Our DFT code, r²SCAN single point with band energies (24 atoms, 32 k-points, bands at 15 k-points): 14 s on 4 vCPUs (Intel Xeon)."]}}